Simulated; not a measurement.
{"formula": "Y2MnSi", "space_group": "Amm2", "property": "electric field gradients and quadrupole couplings", "method": {"name": "r²SCAN", "program": "dft", "known_error": "In our tests on 74 crystals, none a known magnet or with a U, 83 quadrupole couplings lay typically 10% from the measured ones, but small ones can be far off, and in four salts with nearly degenerate d orbitals Fe's Mössbauer splittings were mostly 1.6 to 3 times too large."}, "notes": ["The gradients are for atoms at rest. Vzz is the tensor's principal value of largest size. A coupling is the size of eQVzz/h, for the isotope's tabulated quadrupole moment Q (Stone, IAEA, INDC(NDS)-0833, 2021). A site's number counts its element's sites in the structure's order.", "The gradients are those of the magnetic state, whose order, uneven filling of the orbitals or slight distortion can give a site a gradient or an asymmetry that the structure's symmetry forbids. Where it makes a site's atoms differ, the largest is given. An NQR line leaves out the hyperfine field of that order, which would split it.", "The remaining notes are on the crystal's structure and ground state.", "r²SCAN can give a metal moments that are too large, or that the real one lacks, and can choose the wrong order."], "caution": "Some of these results are doubtful; see the notes after them.", "structure": {"cell": {"a": 4.143, "b": 4.073, "c": 11.121}, "sites": [["Y", "2a", 0, 0, 0], ["Y", "2b", 0.5, 0, 0.2853], ["Mn", "2a", 0, 0, 0.7081], ["Si", "2b", 0.5, 0, 0.5746]], "relaxed_in": "r²SCAN", "starting_structure": "a calculated one from the Alexandria database"}, "values": {"sites": {"Y1": {"Vzz_1e21_V_per_m2": -1.78, "asymmetry": 0.01}, "Y2": {"Vzz_1e21_V_per_m2": 1.21, "asymmetry": 0.29}, "Mn": {"Vzz_1e21_V_per_m2": 6.02, "asymmetry": 0.16, "Vzz_axis": "along b", "isotope": "55Mn", "quadrupole_coupling_size_MHz": 48.0, "highest_NQR_line_MHz": 14.3}, "Si": {"Vzz_1e21_V_per_m2": -0.6, "asymmetry": 0.67}}}, "ground_state": {"method": "r²SCAN", "program": "dft", "energy_above_hull_meV_per_atom": 38, "magnetic_order": "ferromagnetic"}, "notes_on_the_results": {"notes": ["By Löwdin's projections, Mn's d orbitals hold 5.51 electrons, and dxy + dx²−y² − (dxz + dyz)/2 − dz² is 0.00, with z along the axis of Vzz. These counts move charge from anions to cations, so they compare only between sites with like neighbours, and to about 0.03 electron. A positive imbalance makes Vzz more positive, but uneven p orbitals, which aren't counted, often outweigh it.", "At Y1, Y2 and Si, a coarser mesh of k-points may change the gradient by up to a quarter, or by 0.04 × 10²¹ V/m² where it is small."]}, "run_times": {"this_property": ["r²SCAN single point with electric field gradients, 2 runs (4 atoms, spin-polarised): 2.0 min (4,200 k-points) and 3.8 min (11,172 k-points) on 16 vCPUs (Intel Xeon).", "r²SCAN single point (4 atoms, 2,304 k-points, spin-polarised): 79 s on 16 vCPUs (Intel Xeon).", "Together these used 1.9 vCPU-hours."]}}